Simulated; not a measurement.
{"formula": "Ru2Ge3", "space_group": "Pbcn", "property": "point defect", "of": {"defect": "Si on Ge's site", "site": ["Ge", "8d", 0.1749, 0.0666, 0.5878]}, "method": {"name": "r²SCAN supercell at one k-point, searched from several starting structures in PBEsol, corrected for its size, and set against HSE06's band edges, with the energies of the states that are stable or nearly so from a larger supercell of 160 atoms", "program": "VASP 6.6.1, with our DFT code for the band edges and the permittivity, and pydefect 0.10.1 for the correction", "known_error": "This sort of defect wasn't checked systematically, but donors' levels deeper than 0.1 eV were 0.4 eV from measured ones on average, and anion vacancies' 0.6 eV; formation energies were 0.5 eV off for Schottky and Frenkel pairs, nearly all in halides, and a like calculation of neutral oxygen vacancies was 0.8 eV off; those tests had no larger supercell."}, "notes": ["An electron that might trap itself beside it wasn't sought. Only the nearest neighbours are listed, so longer bonds may be left out. An element's sites are numbered in the order in which the structure lists them.", "The remaining notes are on the crystal's structure and ground state.", "In an intermetallic compound, boride, carbide or silicide of a transition metal, the gap in r²SCAN can be too wide as well as too narrow."], "values": {"host_band_gap_eV": 0.87, "stable_charges": [0], "transition_levels": [], "formation_energy_with_fermi_level_at_valence_band_top_eV": {"0": 0.04}, "formation_energy_with_fermi_level_in_mid_gap_eV": 0.04, "growth_for_these_energies": {"favours_the_defect": "most", "chemical_potentials_from_elements_at_0_K_eV": {"Si": -0.5, "Ge": 0.0}, "in_equilibrium_with": ["elemental Ge", "solid RuSi from the Materials Project"]}}, "structure": {"cell": {"a": 11.462, "b": 9.248, "c": 5.726}, "sites": [["Ru", "4c", 0, 0.0434, 0.25], ["Ru", "4c", 0, 0.5741, 0.25], ["Ru", "8d", 0.2462, 0.1877, 0.2414], ["Ge", "8d", 0.074, 0.2158, 0.9591], ["Ge", "8d", 0.1344, 0.3989, 0.4025], ["Ge", "8d", 0.1749, 0.0666, 0.5878]], "relaxed_in": "r²SCAN", "starting_structure": "a calculated one from the Materials Project"}, "ground_state": {"method": "r²SCAN", "program": "our DFT code", "energy_above_hull_meV_per_atom": 0, "magnetic_order": "none"}, "notes_on_the_results": {"notes": ["Charges from +2 to −2 were calculated, in a supercell of 80 atoms whose images lie 10.9 Å apart. There, at one mean-value k-point, away from Γ, VASP relaxed 94 defect structures with PBEsol, and then, with r²SCAN, the best at each charge that the defect held. A relaxation stops, often at its first step in the second functional, once it is predicted to gain under 4 meV more in the first or 8 meV in the second, and that gain is counted. One that runs out of steps may have up to 50 meV left. The size correction (after Kumagai and Oba) uses a static permittivity of 57 to 106 by axis, from our DFT code's perturbation theory with r²SCAN. That functional gives this crystal a direct gap of only 0.53 eV, so the permittivity is a rough one, from a coarse k-mesh that avoids the points of high symmetry. Each of three sites of Ge had its own search through the charges. The numbers here are for the site Ge3, on which the defect costs least in r²SCAN, to within 0.1 eV, in mid-gap.", "Aligned by the mean electrostatic potential, HSE06's valence-band top lies 0.12 eV below r²SCAN's, and its conduction-band bottom 0.21 eV above r²SCAN's, whose gap is 0.54 eV with the supercell's settings. Unless it is said below, a deep level stays put while those edges move, so its depth changes by that edge's shift.", "With r²SCAN, VASP also relaxed the states that are stable or nearly so in a larger supercell, of 160 atoms whose images lie 14.7 Å apart, and corrected them likewise. That changed their energies by 0.00 eV at 0. The results include those changes, while the structures and any other state's energy are the first cell's. Counting from the valence-band top, the first cell alone gave no level in the gap.", "The defect is neutral at every Fermi level, with no level in the gap.", "At a charge of 0, it has 5 Ru at 2.38 to 2.75 Å and 4 Ge at 2.75 to 2.93 Å, where Ge had 5 Ru at 2.42 to 2.79 Å and 4 Ge at 2.79 to 2.95 Å.", "The levels on the other sites are only for information, and are from r²SCAN's energies in the first supercell, counted from HSE06's valence-band top. On Ge1 it costs 0.07 eV more in mid-gap, and has no level in the gap. On Ge2 it costs 0.15 eV more in mid-gap, and has no level in the gap."]}, "run_times": {"this_property": ["Our DFT code, r²SCAN single point (40 atoms, 16 k-points): 32 s on 4 vCPUs (AMD EPYC).", "Our DFT code, HSE06 single point with band energies (40 atoms, 16 k-points, bands at 4 k-points): 6.2 min on 32 vCPUs (AMD EPYC).", "Our DFT code, r²SCAN single point with band energies (40 atoms, 32 k-points, bands at 4 k-points): 18 s on 16 vCPUs (AMD EPYC).", "Our DFT code, r²SCAN DFPT permittivity and Born charges with their ground state (40 atoms, 16 k-points): 25 min on 16 vCPUs (AMD EPYC).", "Our DFT code, r²SCAN DFPT Γ-point phonons with their ground state (40 atoms, 16 k-points): 6.5 h on 16 vCPUs (AMD EPYC).", "pydefect, finite-size charge corrections, 85 runs: 2 to 3 s each on 4 vCPUs (AMD EPYC), summing to 3.2 min.", "Its runs, timed or not, include those on the perfect crystal, and any on an element, but not those behind its hull of competing phases."]}}